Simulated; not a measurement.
{"formula": "Hf2CuSb3", "space_group": "P-4m2", "property": "Mössbauer parameters", "of": {"nucleus": "121Sb"}, "method": {"name": "r²SCAN", "program": "dft", "known_error": "In our tests its isomer shifts missed 16 measured ones by 0.5 mm/s on average, and its quadrupole couplings missed 83 measured ones of various elements, three of them Sb's, by 10% in the median."}, "notes": ["The parameters are for atoms at rest. Velocities are for the γ ray of 37.13 keV. The coupling is eQVzz, for the ground level's tabulated quadrupole moment Q of −543 mb (Stone, IAEA, INDC(NDS)-0833, 2021). A site's number counts its element's sites in the structure's order.", "The isomer shift is against InSb, from the density at the nucleus by a straight line that is fitted to the measured shifts of 16 sites. In our tests that line put InSb itself at +0.47 mm/s, and not at zero. How well it ranks similar crystals hasn't been tested.", "Spin–orbit coupling is left out, which can move the gradients at and beside Hf and Sb. In our tests it moved some heavy elements' by next to nothing, and Bi's in Bi₂Se₃ by over half."], "values": {"sites": {"Sb1": {"isomer_shift_mm_per_s": 1.18, "quadrupole_coupling_mm_per_s": 7.87, "Vzz_1e21_V_per_m2": -18.0, "asymmetry": 0, "Vzz_axis": "along c"}, "Sb2": {"isomer_shift_mm_per_s": 0.62, "quadrupole_coupling_mm_per_s": -3.93, "Vzz_1e21_V_per_m2": 8.97, "asymmetry": 0.69, "Vzz_axis": "along c (towards a neighbouring Hf)"}}, "mean_isomer_shift_mm_per_s": 0.8}, "structure": {"cell": {"a": 3.903, "c": 8.549}, "sites": [["Hf", "2g", 0, 0.5, 0.2631], ["Cu", "1a", 0, 0, 0], ["Sb", "1b", 0.5, 0.5, 0], ["Sb", "2g", 0, 0.5, 0.6237]], "relaxed_in": "r²SCAN", "starting_structure": "a measured one from the Crystallography Open Database"}, "ground_state": {"method": "r²SCAN", "program": "dft", "energy_above_hull_meV_per_atom": 53, "magnetic_order": "none"}, "notes_on_the_results": {"notes": ["By Löwdin's projections, Sb1's valence shell holds 1.58 s and 3.72 p electrons, of which the p orbital along the axis of Vzz holds 1.29 electrons, and the two across it 1.22 each on average; Sb2's valence shell holds 1.57 s and 3.59 p electrons, of which the p orbital along the axis of Vzz holds 1.17 electrons, and the two across it 1.21 each on average. These counts move charge from anions to cations, so they compare only between sites with like neighbours, and to about 0.03 electron. In our tests an imbalance of under 0.2 electron followed the gradient poorly. In a few test crystals an s electron was worth about −19 mm/s of shift, and a p electron +1."]}, "run_times": {"this_property": ["r²SCAN single point with electric field gradients (6 atoms, 3,072 k-points): 20 s on 16 vCPUs (AMD EPYC).", "r²SCAN single point with electric field gradients (6 atoms, 1,440 k-points): 38 s on 4 vCPUs (AMD EPYC).", "r²SCAN single point (6 atoms, 648 k-points): 25 s on 4 vCPUs (AMD EPYC).", "Together these used 9.5 vCPU-minutes."]}}